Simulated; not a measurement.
{"material": "amorphous Si₅₃Al₂₆Ca₂₁ oxynitride with 33% N", "family": "silicate glasses and oxynitrides", "design": {"base": "Si", "second": "Al", "second_percent": 26, "third": "Ca", "third_percent": 21, "fourth": null, "fourth_percent": 0, "nitrogen": 33}, "nominal_atomic_percent": {"Al": 10.72, "Ca": 8.66, "N": 19.39, "O": 39.37, "Si": 21.86}, "method": "One cell of this glass, which learned potentials quenched from the melt and DFT then relaxed. One cell's values scatter about the glass's. Springs kept the hot anions from pairing. So fast a quench leaves more disorder than a real glass has, and the composition may really crystallise or unmix. VASP then calculated the cells in r²SCAN+rVV10 at one k-point, without spin. A cell counts as relaxed if no force is over 0.15 eV/Å. A learned potential proposes how the ions follow a strain or a field, and directions in which it slides are pinned. That can leave one cell's modulus a fifth too high. The moduli are Voigt's averages, an upper bound. Neighbours are counted within 1.32 times the cation's usual distance to its three nearest anions, and their means are over the cations. The mean bond length averages each kind of bond's median. The formation energy is from the elements' crystals and molecules, whose runs had their own cutoff and k-meshes, with no correction. The electrons' responses are plain r²SCAN's. The spectrum is of independent electrons on a finer mesh, with the empty bands raised by HSE06's shift. Tauc's line is fitted where α is 30,000 to 200,000 per cm, and no gap is given where it ends well below the cells' lowest transitions. The index is at 633 nm, from ε∞ in a finite field, with that spectrum's dispersion.", "check_against_measurements": {"summary": "Against measurements on dense films and bulk glasses of oxides and oxynitrides, this method's mean error, and its root-mean-square error in a change, were: density 1% low and 5% (45 cases); Young's modulus 18% low and 21% (29 cases); index 1% high and 3% (34 cases); dielectric constant κ 3% low and 37% (76 cases); Tauc gap 13% low and 23% (31 cases, and 1 with no value). Over amorphous materials of all sorts, they were 1% high and 2% for 50 bond lengths, and 1% high and 13% for 53 coordination numbers. No formation energy or thermal conductivity was compared.", "properties": {"density": {"bar": "met", "least_change_taken_as_resolved": "12%"}, "Young's modulus": {"bar": "missed, with an error in a change of 21% (23% among films), against a bar of 11% and 64% for predicting no change", "least_change_taken_as_resolved": "26%"}, "refractive index": {"bar": "missed, with an error in a change of 4.1% among films, against a bar of 3.5% and 19% for predicting no change", "least_change_taken_as_resolved": "7%"}, "dielectric constant κ": {"bar": "missed, with an error in a change of 37% (45% among films), against a bar of 15% and 90% for predicting no change", "least_change_taken_as_resolved": "57%"}, "Tauc gap": {"bar": "missed, with an error in a change of 23%, against a bar of 9% and 39% for predicting no change", "least_change_taken_as_resolved": "26%"}, "mean bond length": {"bar": "missed, with an error in a change of 2.7% among films, against a bar of 2% and 22% for predicting no change", "least_change_taken_as_resolved": "4%"}, "mean coordination number": {"bar": "missed, with an error in a change of 13% (15% among films), against a bar of 10% and 69% for predicting no change", "least_change_taken_as_resolved": "17%"}}}, "atoms_in_the_cell": {"Al": 11, "Ca": 9, "N": 19, "O": 39, "Si": 21}, "density_g_per_cm3": 2.871, "youngs_modulus_gpa": 108.945, "mean_coordination": 4.61, "mean_bond_length_angstrom": 1.964, "formation_energy_ev_per_atom": -2.492, "bulk_modulus_gpa": 82.426, "shear_modulus_gpa": 42.566, "failures": [], "structure_from_the_learned_potential": {"cubic_cell_side_angstrom": 10.752, "positions_angstrom": {"Al": [[5.993, 10.007, 3.112], [5.168, 7.405, 2.768], [8.816, 0.881, 9.436], [8.152, 5.642, 7.662], [5.172, 3.693, 0.884], [1.819, 7.134, 2.005], [9.636, 3.864, 5.814], [2.894, 0.564, 3.314], [2.662, 0.414, 8.122], [5.635, 1.751, 7.073], [4.495, 6.892, 10.524]], "Ca": [[2.785, 2.702, 6.114], [0.486, 9.331, 6.069], [7.624, 6.13, 0.347], [2.531, 3.431, 9.623], [8.638, 7.75, 4.31], [0.736, 9.363, 10.001], [2.124, 6.124, 7.708], [8.407, 1.202, 4.418], [5.629, 7.155, 5.975]], "N": [[6.952, 0.49, 9.663], [4.646, 2.031, 10.747], [9.403, 4.382, 7.548], [4.354, 5.992, 3.979], [2.082, 4.959, 5.677], [5.428, 2.962, 5.642], [6.961, 3.117, 0.287], [5.258, 8.515, 9.469], [5.397, 5.26, 10.125], [3.706, 7.476, 1.497], [1.603, 8.982, 1.769], [6.445, 5.053, 7.267], [5.438, 3.437, 2.859], [9.409, 0.717, 7.749], [0.528, 4.724, 9.689], [7.85, 10.318, 2.214], [1.43, 0.587, 6.851], [7.628, 9.253, 7.985], [2.611, 1.574, 1.787]], "O": [[8.361, 7.564, 1.996], [4.093, 1.171, 7.522], [5.953, 8.738, 1.702], [9.659, 0.061, 0.024], [0.62, 6.339, 1.081], [10.399, 2.277, 5.665], [1.633, 10.418, 4.082], [2.286, 1.127, 9.776], [9.004, 2.019, 1.713], [6.137, 0.908, 3.782], [10.27, 8.543, 8.29], [6.005, 2.833, 8.556], [0.703, 7.149, 6.174], [10.439, 0.113, 2.537], [6.109, 5.964, 2.139], [10.627, 8.522, 3.854], [2.656, 9.49, 8.589], [6.008, 8.444, 4.106], [8.016, 3.327, 5.411], [9.295, 4.571, 0.854], [10.158, 5.215, 4.788], [3.055, 7.164, 9.525], [6.72, 5.298, 4.632], [8.376, 6.72, 9.04], [1.684, 6.349, 3.633], [4.051, 9.985, 2.844], [3.628, 10.175, 0.355], [3.822, 4.322, 8.043], [8.434, 7.108, 6.624], [0.581, 2.667, 8.112], [3.738, 1.595, 4.372], [8.839, 9.961, 5.574], [3.869, 7.684, 7.115], [6.948, 0.741, 6.552], [9.322, 2.65, 9.857], [3.372, 4.146, 0.971], [0.885, 3.669, 1.421], [2.6, 3.827, 3.436], [7.67, 8.777, 10.568]], "Si": [[6.648, 4.121, 5.808], [9.183, 0.383, 1.567], [10.291, 3.74, 8.783], [0.794, 5.966, 5.138], [3.326, 1.032, 0.313], [6.161, 1.945, 10.038], [0.201, 4.89, 0.563], [7.589, 8.834, 1.438], [2.878, 5.243, 4.216], [5.362, 4.509, 8.555], [8.187, 10.523, 6.956], [8.584, 3.111, 0.577], [3.802, 8.337, 8.58], [2.383, 3.269, 1.935], [5.647, 5.018, 3.389], [0.059, 1.458, 7.057], [5.214, 2.237, 4.075], [8.797, 7.978, 8.034], [0.647, 9.646, 3.048], [6.685, 9.48, 9.427], [3.315, 9.163, 1.571]]}}, "structure_relaxed_by_dft": {"cubic_cell_side_angstrom": 10.733, "positions_angstrom": {"Al": [[5.986, 9.988, 3.101], [5.154, 7.392, 2.768], [8.817, 0.871, 9.426], [8.135, 5.631, 7.645], [5.155, 3.703, 0.879], [1.799, 7.137, 2.006], [9.626, 3.861, 5.793], [2.89, 0.56, 3.318], [2.662, 0.409, 8.104], [5.637, 1.748, 7.061], [4.465, 6.865, 10.513]], "Ca": [[2.781, 2.702, 6.112], [0.506, 9.319, 6.059], [7.596, 6.107, 0.341], [2.521, 3.421, 9.608], [8.64, 7.688, 4.286], [0.745, 9.322, 9.976], [2.087, 6.107, 7.702], [8.417, 1.2, 4.393], [5.632, 7.17, 5.973]], "N": [[6.947, 0.496, 9.641], [4.634, 2.037, 10.723], [9.388, 4.372, 7.531], [4.348, 5.98, 3.975], [2.065, 4.954, 5.668], [5.416, 2.964, 5.632], [6.947, 3.134, 0.273], [5.245, 8.489, 9.435], [5.359, 5.244, 10.105], [3.687, 7.458, 1.5], [1.601, 8.991, 1.759], [6.422, 5.055, 7.251], [5.43, 3.43, 2.851], [9.41, 0.719, 7.738], [0.522, 4.719, 9.692], [7.831, 10.293, 2.202], [1.445, 0.602, 6.823], [7.622, 9.239, 7.964], [2.602, 1.57, 1.785]], "O": [[8.353, 7.539, 1.982], [4.109, 1.14, 7.52], [5.94, 8.709, 1.693], [9.655, 0.048, 0.033], [0.587, 6.352, 1.093], [10.385, 2.275, 5.647], [1.636, 10.388, 4.089], [2.279, 1.116, 9.755], [8.979, 2.014, 1.715], [6.135, 0.902, 3.773], [10.26, 8.519, 8.282], [5.988, 2.834, 8.534], [0.694, 7.14, 6.175], [10.406, 0.118, 2.573], [6.09, 5.949, 2.122], [10.621, 8.478, 3.839], [2.64, 9.463, 8.558], [6.003, 8.429, 4.097], [8.006, 3.327, 5.387], [9.267, 4.57, 0.869], [10.123, 5.224, 4.766], [3.028, 7.154, 9.513], [6.716, 5.302, 4.619], [8.359, 6.702, 9.026], [1.683, 6.345, 3.631], [4.05, 9.97, 2.838], [3.642, 10.158, 0.346], [3.799, 4.299, 8.012], [8.415, 7.092, 6.607], [0.599, 2.68, 8.094], [3.738, 1.584, 4.377], [8.856, 9.949, 5.56], [3.847, 7.642, 7.094], [6.951, 0.747, 6.534], [9.313, 2.645, 9.843], [3.353, 4.143, 0.977], [0.867, 3.684, 1.462], [2.6, 3.805, 3.451], [7.654, 8.759, 10.538]], "Si": [[6.639, 4.118, 5.794], [9.171, 0.377, 1.571], [10.275, 3.74, 8.77], [0.787, 5.965, 5.122], [3.321, 1.031, 0.312], [6.151, 1.95, 10.016], [0.186, 4.893, 0.583], [7.576, 8.812, 1.427], [2.872, 5.232, 4.216], [5.338, 4.504, 8.534], [8.192, 10.509, 6.938], [8.564, 3.109, 0.577], [3.789, 8.313, 8.555], [2.369, 3.262, 1.945], [5.637, 5.008, 3.382], [0.073, 1.465, 7.043], [5.211, 2.231, 4.069], [8.782, 7.961, 8.017], [0.646, 9.626, 3.049], [6.667, 9.468, 9.4], [3.317, 9.147, 1.559]]}}, "run_times": ["melt and quench on the learned potential PET-MAD-S 1.6 (with VASP's single points, to correct its pressure), 6 runs (97 to 102 atoms): 8,296 to 8,827 s each on 4 vCPUs (AMD EPYC).", "r²SCAN+rVV10 relaxation in VASP, 6 runs (97 to 102 atoms): 354 to 561 s each on 16 vCPUs (AMD EPYC).", "r²SCAN response to a field in VASP, 4 runs (97 to 102 atoms): 661 to 1,812 s each on 16 vCPUs (AMD EPYC, Intel Xeon).", "r²SCAN+rVV10 force constants in VASP, 4 runs (97 to 102 atoms): 520 to 648 s each on 16 vCPUs (AMD EPYC).", "r²SCAN+rVV10 elastic constants in VASP, 6 runs (97 to 102 atoms): 849 to 1,576 s each on 16 vCPUs (AMD EPYC, Intel Xeon).", "HSE06 levels in VASP, 4 runs (97 to 102 atoms): 102 to 182 s each on 16 vCPUs (AMD EPYC).", "r²SCAN optical spectrum in VASP, 4 runs (97 to 102 atoms): 515 to 873 s each on 16 vCPUs (AMD EPYC, Intel Xeon)."]}